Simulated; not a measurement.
{"formula": "HoPO4", "space_group": "I4_1/amd", "property": "orbital make-up of the electronic states", "method": {"name": "r²SCAN, with Löwdin's projections of the states", "program": "our DFT code", "known_error": "In our tests on 61 crystals, our DFT code and VASP agreed within 0.05 eV on a centre and 1 point on a share nine times in ten, but another choice of orbitals often changes a share by 10 to 60% of itself, and typically moves a centre by 0.1 eV, or by 0.3 for an early metal's d and 0.7 for a metal's p."}, "notes": ["Our DFT code projects the states on free atoms' orbitals, made orthogonal by Löwdin's method, and our own script averages over energy, so counts and shares are approximate.", "A shell's centre is the mean energy of the middle 80% of its filled states, over all its element's atoms, and its marks are the means around their 10% and 90% points. Its count includes its share of the bonds, so a formally empty shell has one too.", "What a shell has below the lowest energy that is counted, as in the 2s bands of N, O and F, is left out, so its count can be short.", "Energies are from the valence-band top, and states are counted down to −12 eV. A shell may have gaps between its marks, so its centre is a mean and needn't be a level. Weight in a distant band can pull a mark far out, and the centre too.", "The shares of the highest filled and the lowest empty state are means over any states that are degenerate with them. Those within 0.3 eV can differ, since a flatter band nearby can outweigh that state.", "The rest of the states lies in shells that aren't named, such as most elements' outer s, or in no orbital, as between the atoms. Most metals' empty p shells aren't projected on, so their neighbours' counts and shares take in part of that weight.", "The d shell of Ho is wide enough to take in part of the neighbours' states, so its weight in the filled states can be too high.", "The remaining notes are on the crystal's structure and ground state.", "Ho is calculated as trivalent, with its 4f electrons held in the core, so their moment and levels are left out. Its PAW file is pslibrary's, regenerated with an added f projector that was set by agreement with VASP.", "The gap in r²SCAN is usually too narrow, but the 4f levels that are left out, above all Pr's and Tb's, can really lie inside a wide gap, and make the real one narrower still."], "caution": "The crystal's structure or ground state is in some doubt; see the notes after the results.", "structure": {"origin_choice": 2, "cell": {"a": 6.862, "c": 5.993}, "sites": [["Ho", "4a", 0, 0.75, 0.125], ["P", "4b", 0, 0.25, 0.375], ["O", "16h", 0, 0.0746, 0.2146]], "relaxed_in": "r²SCAN", "starting_structure": "a measured one from the Crystallography Open Database"}, "values": {"filled_shells": {"Ho 5d": {"electrons_per_atom": 1.2, "centre_eV": -3.42, "lower_mark_eV": -6.3, "upper_mark_eV": -1.1}, "P 3p": {"electrons_per_atom": 1.0, "centre_eV": -5.06, "lower_mark_eV": -5.6, "upper_mark_eV": -3.2}, "O 2p": {"electrons_per_atom": 5.0, "centre_eV": -2.62, "lower_mark_eV": -5.8, "upper_mark_eV": -0.5}}, "shares_within_0.3_eV_of_the_valence_band_top_percent": {"O 2p": 98, "Ho 5d": 1, "the rest": 1}, "shares_within_0.3_eV_of_the_conduction_band_bottom_percent": {"Ho 5d": 74, "P 3p": 9, "O 2p": 7, "the rest": 9}, "shares_of_the_highest_filled_state_percent": {"O 2p": 99, "the rest": 1}, "shares_of_the_lowest_empty_state_percent": {"Ho 5d": 72, "P 3p": 13, "O 2p": 6, "the rest": 9}}, "ground_state": {"method": "r²SCAN", "program": "our DFT code", "energy_above_hull_meV_per_atom": 0, "magnetic_order_without_4f_moments": "none"}, "notes_on_the_results": {"notes": ["The remaining notes are on the crystal's structure and ground state.", "Learned potentials relaxed some other structures of this formula and put them higher, and DFT didn't calculate them, so one may still be lower."]}, "run_times": {"this_property": ["Our DFT code, r²SCAN single point with density of states (12 atoms, 6×6×6 k-mesh, 12×12×12 k-mesh for the density of states): 11 s on 16 vCPUs (AMD EPYC)."]}}